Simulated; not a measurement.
{"formula": "BaPd2SnBi", "space_group": "P2_1/m", "property": "surface energy and work function", "of": {"face": "(0 1 0)", "termination": "BaPd2SnBi, with BaPd2SnBi at 2.41 Å beneath it as cut"}, "method": {"name": "r²SCAN+rVV10 on a slab", "program": "dft", "known_error": "In our r²SCAN tests, work functions were 0.2 eV too low on average and up to 0.7 (37 faces of 16 crystals), and five elements' mean surface energies within 21% of measurement; compounds' are untested."}, "notes": ["The surface stress is rough: in our test on one face of a metal, it went from 0.8 to 1.9 N/m with the mesh and the thickness.", "The cut breaks 11.5 Ba–Pd (3.54 to 3.70 Å), 7.7 Ba–Sn (3.70 to 3.83 Å), 3.8 Ba–Bi (3.61 Å), 3.8 Pd–Bi (2.83 Å), 3.8 Pd–Sn (2.71 Å) and 1.9 Pd–Pd (3.04 Å) bonds per nm², for the two new faces together.", "The slab is bare and stoichiometric. A learned potential (PET-OMat) chose its cut and starting positions, from which r²SCAN+rVV10 relaxed it. A reconstruction may have been missed, and no other thickness was tried.", "The values leave out spin–orbit coupling."], "values": {"surface_energy_J_per_m2": 0.92, "work_function_eV": 3.76, "tensile_surface_stress_averaged_over_directions_N_per_m": 1.6, "outer_atoms_move_out_from_slab_middle_A": {"Ba": -0.01, "Pd": {"least": -0.37, "greatest": -0.13}, "Sn": 0.11, "Bi": 0.21}}, "structure": {"cell": {"a": 4.945, "b": 4.829, "c": 10.521, "beta": 92.65}, "sites": [["Ba", "2e", 0.2349, 0.25, 0.2438], ["Pd", "2e", 0.2651, 0.25, 0.6399], ["Pd", "2e", 0.8138, 0.25, 0.0019], ["Sn", "2e", 0.2989, 0.25, 0.8972], ["Bi", "2e", 0.7525, 0.25, 0.5005]], "relaxed_in": "r²SCAN+rVV10", "starting_structure": "a calculated one from the Open Quantum Materials Database", "slab": {"atoms": 30, "thickness_A": 14.5, "surface_cell": {"a": 4.95, "b": 10.52, "gamma": 92.6}}}, "ground_state": {"method": "r²SCAN+rVV10", "program": "dft", "energy_above_hull_meV_per_atom": 33, "magnetic_order": "none"}, "run_times": {"this_property": ["The learned potential PET-OMat, first guess at the structure, which DFT may not use (10 atoms): 27 s on 4 vCPUs (AMD EPYC).", "The learned potential PET-OMat, screening and relaxations of candidate slabs, 3 runs (at most 112 atoms): from 35 s (1 face) to 5.1 min (15 faces) on 16 vCPUs, summing to 6.4 min.", "r²SCAN+rVV10 relaxation in a fixed cell, 6 runs (cell with vacuum): from 17 s (10 atoms, 64 k-points, 4 steps) to 73 s (30 atoms, 32 k-points, 6 steps) on 16 vCPUs, summing to 4.5 min.", "r²SCAN+rVV10 single point, 11 runs: from 17 s (10 atoms, 924 k-points) to 2.1 min (20 atoms, 504 k-points) on 16 vCPUs, summing to 8.3 min.", "Together these used 5.1 vCPU-hours.", "These runs were for 6 cuts of its faces together."]}}